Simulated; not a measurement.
{"series": "Core levels of the products of the adsorption of EtI on the close-packed faces of bare metals", "what_changes": "the metal", "about": "These values are gathered from the members' own records, and the series may have further members that aren't given here. A pair of members is compared in the methods that have both. The methods disagree on it if two put it in opposite orders, each by more than any stated margin, and it's otherwise too close to tell if one is within that margin. Signs are counted likewise. A percentage is null where the mean size is within the margin. Agreement between methods doesn't show that they're right.", "quantities": [{"quantity": "I 3d5/2 binding energy from the Fermi level, in eV", "methods_and_checks": ["Plane-wave PAW DFT in VASP 6.6.1, as the difference of total energies with and without a core hole, corrected on a surface for the hole's periodic images. Each functional takes the same structure, which r²SCAN+rVV10 in our DFT code relaxed, mostly from a learned potential's proposal. Each element's binding energies are tied to one measured line, so the functionals' agreement on their size shows little, and it's their changes between members that test them. The runs have a frozen core, and on our test molecules r²SCAN's 2p shifts of Al, Si, P and S were on average 6 to 7% larger than all-electron PySCF's, by up to 0.6 eV, and some metals' were off by as large a share or more. A small shift whose initial- and final-state parts nearly cancel can be off by a larger one. A member with unlike atoms of an element gives the sort that its note names. Unless the quantity names an element, that atom can be of another element from one member to the next, as the one that binds comes first. Outside metals each face has its own zero, its vacuum level, so a change of binding energy between faces includes that of their potentials, and spectra wouldn't show it as it stands. Members can differ in their site and coverage, and their own records have the known errors."], "members": [{"member": "bare Co(0001)", "note": "3d5/2 of I, bonded to 3 Co of the surface; its sort is unchecked against measurements", "r²SCAN": 619.66, "RPBE": 619.71, "PBEsol": 619.69}, {"member": "bare Mo(110)", "note": "3d5/2 of I, bonded to 3 Mo of the surface; its sort is unchecked against measurements", "r²SCAN": 620.16, "RPBE": 620.2, "PBEsol": 620.19}, {"member": "bare Ru(0001)", "note": "3d5/2 of I, bonded to 3 Ru of the surface; its sort is unchecked against measurements", "r²SCAN": 619.97, "RPBE": 620.03, "PBEsol": 620.03}, {"member": "bare W(110)", "note": "3d5/2 of I, bonded to 3 W of the surface; its own record has a doubt; its sort is unchecked against measurements", "r²SCAN": 620.22, "RPBE": 620.27, "PBEsol": 620.26}], "agreement": {"margin": 0.1, "all methods": {"on_each_member's_sign": {"agree": 4, "disagree": 0}, "on_each_pair's_order": {"agree": 5, "disagree": 0, "too_close_to_tell": 1}}, "RPBE against r²SCAN": {"on_each_member's_sign": {"agree": 4, "disagree": 0}, "on_each_pair's_order": {"agree": 5, "disagree": 0, "too_close_to_tell": 1}, "mean_difference": 0.05, "mean_absolute_difference_as_percent_of_the_mean_size": 0.0, "mean_absolute_difference_in_changes_between_members_as_percent_of_their_mean_size": 3.2}, "PBEsol against r²SCAN": {"on_each_member's_sign": {"agree": 4, "disagree": 0}, "on_each_pair's_order": {"agree": 5, "disagree": 0, "too_close_to_tell": 1}, "mean_difference": 0.04, "mean_absolute_difference_as_percent_of_the_mean_size": 0.0, "mean_absolute_difference_in_changes_between_members_as_percent_of_their_mean_size": 5.3}}}, {"quantity": "shift from free EtI's I bonded to C, in eV", "methods_and_checks": ["Plane-wave PAW DFT in VASP 6.6.1, as the difference of total energies with and without a core hole, corrected on a surface for the hole's periodic images. Each functional takes the same structure, which r²SCAN+rVV10 in our DFT code relaxed, mostly from a learned potential's proposal. Each element's binding energies are tied to one measured line, so the functionals' agreement on their size shows little, and it's their changes between members that test them. The runs have a frozen core, and on our test molecules r²SCAN's 2p shifts of Al, Si, P and S were on average 6 to 7% larger than all-electron PySCF's, by up to 0.6 eV, and some metals' were off by as large a share or more. A small shift whose initial- and final-state parts nearly cancel can be off by a larger one. A member with unlike atoms of an element gives the sort that its note names. Unless the quantity names an element, that atom can be of another element from one member to the next, as the one that binds comes first. Outside metals each face has its own zero, its vacuum level, so a change of binding energy between faces includes that of their potentials, and spectra wouldn't show it as it stands. Members can differ in their site and coverage, and their own records have the known errors."], "members": [{"member": "bare Co(0001)", "note": "3d5/2 of I, bonded to 3 Co of the surface; counted from free EtI's I bonded to C; its sort is unchecked against measurements", "r²SCAN": -1.66, "RPBE": -1.85, "PBEsol": -1.61}, {"member": "bare Mo(110)", "note": "3d5/2 of I, bonded to 3 Mo of the surface; counted from free EtI's I bonded to C; its sort is unchecked against measurements", "r²SCAN": -1.54, "RPBE": -1.7, "PBEsol": -1.46}, {"member": "bare Ru(0001)", "note": "3d5/2 of I, bonded to 3 Ru of the surface; counted from free EtI's I bonded to C; its sort is unchecked against measurements", "r²SCAN": -1.31, "RPBE": -1.45, "PBEsol": -1.19}, {"member": "bare W(110)", "note": "3d5/2 of I, bonded to 3 W of the surface; counted from free EtI's I bonded to C; its own record has a doubt; its sort is unchecked against measurements", "r²SCAN": -1.2, "RPBE": -1.39, "PBEsol": -1.22}], "agreement": {"margin": 0.1, "all methods": {"on_each_member's_sign": {"agree": 4, "disagree": 0}, "on_each_pair's_order": {"agree": 5, "disagree": 0, "too_close_to_tell": 1}}, "RPBE against r²SCAN": {"on_each_member's_sign": {"agree": 4, "disagree": 0}, "on_each_pair's_order": {"agree": 5, "disagree": 0, "too_close_to_tell": 1}, "mean_difference": -0.17, "mean_absolute_difference_as_percent_of_the_mean_size": 11.9, "mean_absolute_difference_in_changes_between_members_as_percent_of_their_mean_size": 11.2}, "PBEsol against r²SCAN": {"on_each_member's_sign": {"agree": 4, "disagree": 0}, "on_each_pair's_order": {"agree": 5, "disagree": 0, "too_close_to_tell": 1}, "mean_difference": 0.0575, "mean_absolute_difference_as_percent_of_the_mean_size": 4.7, "mean_absolute_difference_in_changes_between_members_as_percent_of_their_mean_size": 28.0}}}, {"quantity": "C 1s binding energy from the Fermi level, in eV", "methods_and_checks": ["Plane-wave PAW DFT in VASP 6.6.1, as the difference of total energies with and without a core hole, corrected on a surface for the hole's periodic images. Each functional takes the same structure, which r²SCAN+rVV10 in our DFT code relaxed, mostly from a learned potential's proposal. Each element's binding energies are tied to one measured line, so the functionals' agreement on their size shows little, and it's their changes between members that test them. The runs have a frozen core, and on our test molecules r²SCAN's 2p shifts of Al, Si, P and S were on average 6 to 7% larger than all-electron PySCF's, by up to 0.6 eV, and some metals' were off by as large a share or more. A small shift whose initial- and final-state parts nearly cancel can be off by a larger one. A member with unlike atoms of an element gives the sort that its note names. Unless the quantity names an element, that atom can be of another element from one member to the next, as the one that binds comes first. Outside metals each face has its own zero, its vacuum level, so a change of binding energy between faces includes that of their potentials, and spectra wouldn't show it as it stands. Members can differ in their site and coverage, and their own records have the known errors."], "members": [{"member": "bare Co(0001)", "note": "1s of C in C2H5, bonded to 2 H and C, and to 3 Co of the surface; its sort is unchecked against measurements", "r²SCAN": 284.1, "RPBE": 284.24, "PBEsol": 284.31}, {"member": "bare Mo(110)", "note": "1s of C in C2H5, bonded to 2 H and C, and to 3 Mo of the surface; its sort is unchecked against measurements", "r²SCAN": 284.67, "RPBE": 284.72, "PBEsol": 284.81}, {"member": "bare Ru(0001)", "note": "1s of C in C2H5, bonded to 2 H and C, and to 2 Ru of the surface; its sort is unchecked against measurements", "r²SCAN": 283.95, "RPBE": 284.02, "PBEsol": 284.1}, {"member": "bare W(110)", "note": "1s of C in C2H5, bonded to 2 H and C, and to 3 W of the surface; its own record has a doubt; its sort is unchecked against measurements", "r²SCAN": 284.96, "RPBE": 284.99, "PBEsol": 285.06}], "agreement": {"margin": 0.1, "all methods": {"on_each_member's_sign": {"agree": 4, "disagree": 0}, "on_each_pair's_order": {"agree": 6, "disagree": 0}}, "RPBE against r²SCAN": {"on_each_member's_sign": {"agree": 4, "disagree": 0}, "on_each_pair's_order": {"agree": 6, "disagree": 0}, "mean_difference": 0.0725, "mean_absolute_difference_as_percent_of_the_mean_size": 0.0, "mean_absolute_difference_in_changes_between_members_as_percent_of_their_mean_size": 9.7}, "PBEsol against r²SCAN": {"on_each_member's_sign": {"agree": 4, "disagree": 0}, "on_each_pair's_order": {"agree": 6, "disagree": 0}, "mean_difference": 0.15, "mean_absolute_difference_as_percent_of_the_mean_size": 0.1, "mean_absolute_difference_in_changes_between_members_as_percent_of_their_mean_size": 9.4}}}, {"quantity": "shift from free EtI's C bonded to 2 H, C and I, in eV", "methods_and_checks": ["Plane-wave PAW DFT in VASP 6.6.1, as the difference of total energies with and without a core hole, corrected on a surface for the hole's periodic images. Each functional takes the same structure, which r²SCAN+rVV10 in our DFT code relaxed, mostly from a learned potential's proposal. Each element's binding energies are tied to one measured line, so the functionals' agreement on their size shows little, and it's their changes between members that test them. The runs have a frozen core, and on our test molecules r²SCAN's 2p shifts of Al, Si, P and S were on average 6 to 7% larger than all-electron PySCF's, by up to 0.6 eV, and some metals' were off by as large a share or more. A small shift whose initial- and final-state parts nearly cancel can be off by a larger one. A member with unlike atoms of an element gives the sort that its note names. Unless the quantity names an element, that atom can be of another element from one member to the next, as the one that binds comes first. Outside metals each face has its own zero, its vacuum level, so a change of binding energy between faces includes that of their potentials, and spectra wouldn't show it as it stands. Members can differ in their site and coverage, and their own records have the known errors."], "members": [{"member": "bare Co(0001)", "note": "1s of C in C2H5, bonded to 2 H and C, and to 3 Co of the surface; counted from free EtI's C bonded to 2 H, C and I; its sort is unchecked against measurements", "r²SCAN": -2.52, "RPBE": -2.49, "PBEsol": -2.25}, {"member": "bare Mo(110)", "note": "1s of C in C2H5, bonded to 2 H and C, and to 3 Mo of the surface; counted from free EtI's C bonded to 2 H, C and I; its sort is unchecked against measurements", "r²SCAN": -2.34, "RPBE": -2.35, "PBEsol": -2.12}, {"member": "bare Ru(0001)", "note": "1s of C in C2H5, bonded to 2 H and C, and to 2 Ru of the surface; counted from free EtI's C bonded to 2 H, C and I; its sort is unchecked against measurements", "r²SCAN": -2.64, "RPBE": -2.62, "PBEsol": -2.38}, {"member": "bare W(110)", "note": "1s of C in C2H5, bonded to 2 H and C, and to 3 W of the surface; counted from free EtI's C bonded to 2 H, C and I; its own record has a doubt; its sort is unchecked against measurements", "r²SCAN": -1.76, "RPBE": -1.84, "PBEsol": -1.68}], "agreement": {"margin": 0.1, "all methods": {"on_each_member's_sign": {"agree": 4, "disagree": 0}, "on_each_pair's_order": {"agree": 6, "disagree": 0}}, "RPBE against r²SCAN": {"on_each_member's_sign": {"agree": 4, "disagree": 0}, "on_each_pair's_order": {"agree": 6, "disagree": 0}, "mean_difference": -0.01, "mean_absolute_difference_as_percent_of_the_mean_size": 1.5, "mean_absolute_difference_in_changes_between_members_as_percent_of_their_mean_size": 12.8}, "PBEsol against r²SCAN": {"on_each_member's_sign": {"agree": 4, "disagree": 0}, "on_each_pair's_order": {"agree": 6, "disagree": 0}, "mean_difference": 0.208, "mean_absolute_difference_as_percent_of_the_mean_size": 9.0, "mean_absolute_difference_in_changes_between_members_as_percent_of_their_mean_size": 21.6}}}, {"quantity": "shift from free EtI's C bonded to 3 H and C, in eV", "methods_and_checks": ["Plane-wave PAW DFT in VASP 6.6.1, as the difference of total energies with and without a core hole, corrected on a surface for the hole's periodic images. Each functional takes the same structure, which r²SCAN+rVV10 in our DFT code relaxed, mostly from a learned potential's proposal. Each element's binding energies are tied to one measured line, so the functionals' agreement on their size shows little, and it's their changes between members that test them. The runs have a frozen core, and on our test molecules r²SCAN's 2p shifts of Al, Si, P and S were on average 6 to 7% larger than all-electron PySCF's, by up to 0.6 eV, and some metals' were off by as large a share or more. A small shift whose initial- and final-state parts nearly cancel can be off by a larger one. A member with unlike atoms of an element gives the sort that its note names. Unless the quantity names an element, that atom can be of another element from one member to the next, as the one that binds comes first. Outside metals each face has its own zero, its vacuum level, so a change of binding energy between faces includes that of their potentials, and spectra wouldn't show it as it stands. Members can differ in their site and coverage, and their own records have the known errors."], "members": [{"member": "bare Co(0001)", "note": "1s of C in C2H5, bonded to 3 H and C, and to Co of the surface; counted from free EtI's C bonded to 3 H and C; its sort is unchecked against measurements", "r²SCAN": -1.36, "RPBE": -1.53, "PBEsol": -1.32}, {"member": "bare Mo(110)", "note": "1s of C in C2H5, bonded to 3 H and C, and to Mo of the surface; counted from free EtI's C bonded to 3 H and C; its sort is unchecked against measurements", "r²SCAN": -1.25, "RPBE": -1.38, "PBEsol": -1.17}, {"member": "bare Ru(0001)", "note": "1s of C in C2H5, bonded to 3 H and C; counted from free EtI's C bonded to 3 H and C; its sort is unchecked against measurements", "r²SCAN": -1.68, "RPBE": -1.79, "PBEsol": -1.58}, {"member": "bare W(110)", "note": "1s of C in C2H5, bonded to 3 H and C, and to W of the surface; counted from free EtI's C bonded to 3 H and C; its own record has a doubt; its sort is unchecked against measurements", "r²SCAN": -0.98, "RPBE": -1.14, "PBEsol": -0.99}], "agreement": {"margin": 0.1, "all methods": {"on_each_member's_sign": {"agree": 4, "disagree": 0}, "on_each_pair's_order": {"agree": 6, "disagree": 0}}, "RPBE against r²SCAN": {"on_each_member's_sign": {"agree": 4, "disagree": 0}, "on_each_pair's_order": {"agree": 6, "disagree": 0}, "mean_difference": -0.142, "mean_absolute_difference_as_percent_of_the_mean_size": 10.8, "mean_absolute_difference_in_changes_between_members_as_percent_of_their_mean_size": 9.5}, "PBEsol against r²SCAN": {"on_each_member's_sign": {"agree": 4, "disagree": 0}, "on_each_pair's_order": {"agree": 6, "disagree": 0}, "mean_difference": 0.0525, "mean_absolute_difference_as_percent_of_the_mean_size": 4.4, "mean_absolute_difference_in_changes_between_members_as_percent_of_their_mean_size": 16.7}}}, {"quantity": "shift from the substrate's own line, of a surface atom that the species has changed, in eV", "methods_and_checks": ["Plane-wave PAW DFT in VASP 6.6.1, as the difference of total energies with and without a core hole, corrected on a surface for the hole's periodic images. Each functional takes the same structure, which r²SCAN+rVV10 in our DFT code relaxed, mostly from a learned potential's proposal. Each element's binding energies are tied to one measured line, so the functionals' agreement on their size shows little, and it's their changes between members that test them. The runs have a frozen core, and on our test molecules r²SCAN's 2p shifts of Al, Si, P and S were on average 6 to 7% larger than all-electron PySCF's, by up to 0.6 eV, and some metals' were off by as large a share or more. A small shift whose initial- and final-state parts nearly cancel can be off by a larger one. A member with unlike atoms of an element gives the sort that its note names. Unless the quantity names an element, that atom can be of another element from one member to the next, as the one that binds comes first. Outside metals each face has its own zero, its vacuum level, so a change of binding energy between faces includes that of their potentials, and spectra wouldn't show it as it stands. Members can differ in their site and coverage, and their own records have the known errors."], "members": [{"member": "bare Co(0001)", "note": "2p3/2 of surface Co bonded to 9 Co, and to 2 C of the species; its own record has a doubt; its sort is unchecked against measurements", "r²SCAN": -0.05, "RPBE": -0.12, "PBEsol": -0.12}, {"member": "bare Mo(110)", "note": "3d5/2 of surface Mo bonded to H and 10 Mo, and to C of the species; its sort is unchecked against measurements", "r²SCAN": -0.2, "RPBE": -0.21, "PBEsol": -0.2}, {"member": "bare Ru(0001)", "note": "3d5/2 of surface Ru bonded to 9 Ru, and to C of the species; its sort is unchecked against measurements", "r²SCAN": -0.32, "RPBE": -0.31, "PBEsol": -0.29}, {"member": "bare W(110)", "note": "4f7/2 of surface W bonded to H and 10 W, and to C of the species; its own record has a doubt; its sort is unchecked against measurements", "r²SCAN": -0.17, "RPBE": -0.17, "PBEsol": -0.17}], "agreement": {"margin": 0.1, "all methods": {"on_each_member's_sign": {"agree": 3, "disagree": 0, "too_close_to_tell": 1}, "on_each_pair's_order": {"agree": 2, "disagree": 0, "too_close_to_tell": 4}}, "RPBE against r²SCAN": {"on_each_member's_sign": {"agree": 3, "disagree": 0, "too_close_to_tell": 1}, "on_each_pair's_order": {"agree": 2, "disagree": 0, "too_close_to_tell": 4}, "mean_difference": -0.0175, "mean_absolute_difference_as_percent_of_the_mean_size": 12.2, "mean_absolute_difference_in_changes_between_members_as_percent_of_their_mean_size": 29.8}, "PBEsol against r²SCAN": {"on_each_member's_sign": {"agree": 3, "disagree": 0, "too_close_to_tell": 1}, "on_each_pair's_order": {"agree": 2, "disagree": 0, "too_close_to_tell": 4}, "mean_difference": -0.01, "mean_absolute_difference_as_percent_of_the_mean_size": 13.5, "mean_absolute_difference_in_changes_between_members_as_percent_of_their_mean_size": 35.7}}}]}